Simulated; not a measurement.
{"material": "A free film of antipolar orthorhombic (Pbca) ZrO2 with (211) faces, 4 layers of cations thick, at its crystal's own lattice, bare", "series": ["A free film of ZrO2 with faces that come from the fluorite cube's {111}, 4 layers of cations thick, at its crystal's own lattice, bare. What changes is the phase and its face.", "A free film of antipolar orthorhombic (Pbca) ZrO2 with (211) faces, at its crystal's own lattice, bare. What changes is the thickness.", "A free film of a compound in the phase antipolar orthorhombic (Pbca) with (211) faces, 4 layers of cations thick, at its crystal's own lattice, bare. What changes is the compound."], "method": "Plane-wave PAW DFT in VASP 6.6.1, with static nuclei and a 600 eV cutoff, on a neutral periodic film of Zr32O64 with 14 Å of vacuum and a dipole correction. It was cut from the crystal's r²SCAN+rVV10 structure (indexed on a cell of 10.068, 5.263 and 5.085 Å at 90.0°, 90.0° and 90.0°), with a face of 7.318 × 12.447 Å at 88.8°. Energies are on a 1×1 k-mesh that is shifted off Γ. Levels are on a 2×2 one with Γ, which can miss a band's edge, and so are HSE06's energies, as differences from r²SCAN+rVV10's. One-shot HSE06 is HSE06's energy and levels on r²SCAN+rVV10's orbitals, without self-consistency. There is no vibrational energy, substrate or electrode. The learned potential PET-MAD, with an electrostatic term of ours, relaxed 417 arrangements of a face on 1 cut between the layers of cations, with the inside held, and then 23 whole films. It also relaxed 8 starts made from the forms that like films take at another thickness or strain, in a smaller cell or in a like compound. With steps from PET-MAD, r²SCAN+rVV10 relaxed 1 structure. No larger cell was searched, and no other phase unless this film or a like one fell into it. Every atom was free, with no symmetry. The other functionals' values are single points on that structure and on its crystal's. By our own marks, a film keeps its phase if at most a twentieth of its middle layers' bonds break, as few are new, and as vectors they lie within 0.35 Å of the crystal's on average. A bond that moves by over 1.2 Å counts as broken.", "known_errors": ["r²SCAN+rVV10's bare surface energies, as means over Wulff shapes, against 17 measured on oxides, nearly all by calorimetry on powders: 28% off on average (our mark is 25%), and 7 are too large in size; the changes between them are 79% off (mark 50%), and 37 of 49 go the right way. This missed our marks. The measurements disagree too: monoclinic ZrO2 has 3.45 J/m² by its heat of solution (Radha et al., 2009), and 1.93 by that of adsorbing water (Drazin and Castro, 2015).", "r²SCAN+rVV10's shifts of the outer atoms, against 18 from diffraction on TiO2, Al2O3, MgO and ZnO: 64% off on average (our mark is 40%), and 12 are too large in size; 16 of 18 have the right sign. This missed our marks.", "The crystals' ionisation energies in HSE06, one-shot or self-consistent, against 9 from photoemission on oxides and GaN: 7% off on average (our mark is 10%), and 3 are too large in size; the changes between them are 71% off (mark 50%), and 24 of 27 go the right way. This missed our marks.", "A search with twice the effort, from another seed, found a lower form, by over 0.02 J/m², in 0 of 40 bare films that keep their phase. The largest gain was 0.00 J/m², or 0% of their mean surface energy.", "The records give the forms so found, but a film with no such start may have missed as much.", "In PBEsol, Quantum ESPRESSO's energies for each area differ from VASP's by 1.1% on average, in 82 of our bare films.", "On average over the 319 of our bare ZrO2 films that had both, one-shot HSE06 differs from self-consistent HSE06 by 0.2% in the energy for each area, +0.05 eV (+0.6%) in the ionisation energy and +0.12 eV (+2.4%) in the gap."], "thickness_at_the_crystal's_density_nm": 1.18, "r²SCAN+rVV10_phase": "Of the 162 bonds that its middle has as cut, it has broken 0, and it has made 0 new. As vectors they lie 0.09 Å from the crystal's. The coordination there is 6.8. So it keeps its phase.", "energies": {"about": "The film's energy over that of its crystal, for the area of its two faces, so it's their mean.", "surface_energy_J_per_m2": {"r²SCAN+rVV10": 1.483, "r²SCAN": 1.243, "PBEsol": 1.193, "LDA": 1.436, "one-shot HSE06": 1.146, "spread_as_percent_of_the_main_value": 23}, "the_compound's_usual_phase": "monoclinic (P2₁/c)", "the_film's_energy_over_that_phase's_crystal_meV_per_cation": {"r²SCAN+rVV10": 547.8, "r²SCAN": 481.3, "PBEsol": 464.8, "LDA": 536.5, "one-shot HSE06": 461.8}, "its_own_crystal's_part_of_that_meV_per_cation": {"r²SCAN+rVV10": 21.0, "r²SCAN": 39.8, "PBEsol": 41.0, "LDA": 26.4, "one-shot HSE06": 54.5}}, "r²SCAN+rVV10_stress": {"about": "The film's stress beyond its crystal's, as the mean of its two faces. It's positive where a face would shrink, and x is along the cell's first axis.", "surface_stress_N_per_m": {"xx": 3.64, "yy": 3.67, "xy": 0.12}}, "levels_eV": {"the_top's_vacuum_over_the_bottom's": {"r²SCAN+rVV10": 0.0, "r²SCAN": 0.0, "PBEsol": 0.0, "LDA": 0.0}, "about_the_edges": "Against the vacuum beside each face. The film's own edges are its last filled and first empty levels, wherever in the film they lie. The crystal's edges are those of the bulk, placed by the mean potential at the middle layers' cations, so they leave out surface states and confinement.", "the_film's_own_edges": {"r²SCAN+rVV10": {"top": {"ionisation_energy": 7.07, "electron_affinity": 3.05}, "bottom": {"ionisation_energy": 7.07, "electron_affinity": 3.05}, "gap": 4.02}, "one-shot HSE06": {"top": {"ionisation_energy": 7.81, "electron_affinity": 2.6}, "bottom": {"ionisation_energy": 7.81, "electron_affinity": 2.6}, "gap": 5.21}}, "the_crystal's_edges": {"r²SCAN+rVV10": {"top": {"ionisation_energy": 7.43, "electron_affinity": 3.08}, "bottom": {"ionisation_energy": 7.43, "electron_affinity": 3.09}, "gap": 4.34}, "one-shot HSE06": {"top": {"ionisation_energy": 8.17, "electron_affinity": 2.63}, "bottom": {"ionisation_energy": 8.17, "electron_affinity": 2.63}, "gap": 5.55}}}, "r²SCAN+rVV10_structure": {"about": "Coordinations are Hoppe's effective ones, with their weighted bond lengths. An anion's charge is Bader's, with its hydrogens'. A face's anions are those down to 1.2 Å under its outer layer of cations.", "space_group_within_0.05_A": "P-1", "its_cut_leaves_two_like_faces": true, "the_crystal": {"coordination": 6.8, "bond_A": 2.151, "bader_charge_e": 2.68, "anions": ["8 O on 3 cations at 2.12 Å, -1.34 e", "8 O on 4 cations at 2.19 Å, -1.35 e"]}, "layers_of_cations_from_the_top": {"coordination": [5.7, 6.8, 6.8, 5.7], "bond_A": [2.126, 2.149, 2.149, 2.126], "bader_charge_e": [2.65, 2.68, 2.68, 2.65]}, "spacings_between_them_A": [2.969, 2.967, 2.969], "their_changes_from_the_crystal's_percent": [0.4, 0.3, 0.4], "each_face's_anions_and_any_foreign_ones_inside": {"top": ["3 O on 2 cations at 2.00 Å, -1.25 e", "8 O on 3 cations at 2.17 Å, -1.34 e", "4 O on 4 cations at 2.19 Å, -1.35 e"], "bottom": ["3 O on 2 cations at 2.00 Å, -1.25 e", "8 O on 3 cations at 2.17 Å, -1.34 e", "4 O on 4 cations at 2.19 Å, -1.35 e"]}, "cell_A": [[7.318, 0.0, 0.0], [0.251, 12.445, 0.0], [0.0, 0.0, 25.2]], "fractional_positions": {"O": "0.9840 0.9168 0.7232; 0.3680 0.8145 0.7148; 0.0926 0.3214 0.7139; 0.2387 0.0950 0.7122; 0.7021 0.5762 0.7070; 0.7288 0.1135 0.7060; 0.2119 0.5951 0.7032; 0.4859 0.3324 0.6875; 0.7328 0.7755 0.6860; 0.4770 0.9934 0.6546; 0.9659 0.4965 0.6511; 0.4621 0.5203 0.6396; 0.9685 0.0307 0.6390; 0.1036 0.7797 0.6389; 0.8365 0.2858 0.6375; 0.2273 0.2016 0.6272; 0.4728 0.7367 0.6078; 0.5846 0.1507 0.5988; 0.8455 0.6487 0.5966; 0.7300 0.9108 0.5961; 0.2061 0.4090 0.5921; 0.2254 0.9390 0.5874; 0.7080 0.4383 0.5806; 0.2108 0.6056 0.5660; 0.9663 0.1575 0.5489; 0.4661 0.3269 0.5366; 0.9590 0.8205 0.5334; 0.9667 0.3544 0.5250; 0.4560 0.8507 0.5241; 0.3389 0.1120 0.5215; 0.5865 0.6154 0.5194; 0.7121 0.0195 0.5118; 0.9570 0.5703 0.4881; 0.0828 0.9746 0.4805; 0.3304 0.4780 0.4784; 0.2133 0.7393 0.4759; 0.7021 0.2354 0.4750; 0.7103 0.7695 0.4665; 0.2029 0.2631 0.4634; 0.7027 0.4324 0.4511; 0.4582 0.9844 0.4340; 0.9611 0.1517 0.4194; 0.4438 0.6510 0.4125; 0.4628 0.1808 0.4079; 0.9392 0.6792 0.4039; 0.8235 0.9412 0.4033; 0.0846 0.4392 0.4012; 0.1964 0.8531 0.3922; 0.4418 0.3878 0.3728; 0.8326 0.3040 0.3625; 0.5654 0.8103 0.3610; 0.7005 0.5591 0.3610; 0.2068 0.0694 0.3604; 0.7029 0.0934 0.3489; 0.1921 0.5963 0.3454; 0.9361 0.8143 0.3139; 0.1831 0.2573 0.3125; 0.4570 0.9948 0.2968; 0.9402 0.4762 0.2940; 0.9666 0.0136 0.2929; 0.4302 0.4947 0.2878; 0.5765 0.2682 0.2860; 0.3008 0.7753 0.2851; 0.6850 0.6730 0.2768", "Zr": "0.0040 0.1819 0.6834; 0.4798 0.6836 0.6832; 0.7647 0.9465 0.6792; 0.2105 0.9250 0.6791; 0.4665 0.1614 0.6764; 0.2250 0.4381 0.6752; 0.9454 0.6642 0.6732; 0.6945 0.4352 0.6640; 0.4838 0.0032 0.5686; 0.9798 0.5078 0.5626; 0.2310 0.7700 0.5619; 0.7338 0.2658 0.5604; 0.9538 0.9931 0.5580; 0.4408 0.4976 0.5550; 0.6957 0.7585 0.5523; 0.1990 0.2556 0.5520; 0.4700 0.3341 0.4480; 0.9738 0.8317 0.4476; 0.2283 0.0926 0.4449; 0.7154 0.5969 0.4420; 0.9350 0.3242 0.4396; 0.4384 0.8199 0.4381; 0.6891 0.0819 0.4374; 0.1854 0.5867 0.4314; 0.9745 0.1544 0.3360; 0.7232 0.9258 0.3267; 0.4438 0.1519 0.3248; 0.2024 0.4282 0.3236; 0.4585 0.6649 0.3209; 0.9043 0.6433 0.3208; 0.1888 0.9061 0.3168; 0.6649 0.4077 0.3166"}}, "run_times": ["a crystal's r²SCAN+rVV10 relaxation in VASP, with steps from PET-MAD, 2 runs (12 to 24 atoms): 274 to 554 s each on 16 vCPUs (AMD EPYC).", "a search of the faces with the learned potential PET-MAD, 2 runs (96 atoms): 323 to 554 s each on 16 vCPUs (Intel Xeon).", "a film's r²SCAN+rVV10 relaxation in VASP, with steps from PET-MAD (96 atoms): 1,423 s on 16 vCPUs (AMD EPYC).", "relaxations with the learned potential PET-MAD (96 atoms): 107 s on 8 vCPUs (AMD EPYC).", "a film's single points in VASP, in r²SCAN+rVV10, r²SCAN, PBEsol and the LDA, with Bader's charges by critic2 (96 atoms): 2,251 s on 16 vCPUs (AMD EPYC).", "a film's one-shot HSE06 single point in VASP, after one in r²SCAN+rVV10 (96 atoms): 3,637 s on 32 vCPUs (AMD EPYC).", "a crystal's single points in VASP, in r²SCAN+rVV10, r²SCAN, PBEsol and the LDA, with Bader's charges by critic2 (24 atoms): 391 s on 8 vCPUs (AMD EPYC).", "a crystal's one-shot HSE06 single point in VASP, after one in r²SCAN+rVV10, 2 runs (24 atoms): 330 to 955 s each on 16 vCPUs (AMD EPYC).", "a crystal's single points in VASP, in r²SCAN+rVV10, r²SCAN, PBEsol and the LDA, with Bader's charges by critic2, 2 runs (12 to 24 atoms): 179 to 523 s each on 16 vCPUs (AMD EPYC).", "a crystal's one-shot HSE06 single point in VASP, after one in r²SCAN+rVV10 (12 atoms): 197 s on 8 vCPUs (AMD EPYC)."]}